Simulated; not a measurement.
{"formula": "PbBrCl", "space_group": "R-3m", "property": "spin–orbit splittings at the band edges", "method": {"name": "r²SCAN with spin–orbit coupling", "program": "dft", "known_error": "In our tests on 11 semiconductors with no atom heavier than tellurium, r²SCAN's split-off energies were typically 5% under the measured ones (in Carrier and Wei, arXiv:cond-mat/0403409), while its gaps are usually too narrow, and its spin splittings have had only one test against measurement (Sakano et al., arXiv:1205.3005)."}, "notes": ["The bands, and so the gap, were made self-consistent with spin–orbit coupling, with no atom moved.", "The crystal has an inversion, which with time reversal keeps every level twofold, so no band's spins are split.", "The ground state's gap with the coupling is from another run, whose band edges were sought in another way.", "Coordinates of k are in the reciprocal axes of the conventional cell.", "The remaining notes are on the crystal's structure and ground state.", "Without spin–orbit coupling, the gap in r²SCAN+rVV10 of a halide of Tl or Pb is typically about 10% too narrow.", "With spin–orbit coupling a gap in r²SCAN+rVV10 is usually too narrow, so it needn't be nearer the real one than the gap without."], "caution": "The crystal's structure or ground state is in some doubt; see the notes after the results.", "structure": {"cell": {"a": 4.395, "c": 35.242}, "sites": [["Pb", "3a", 0, 0, 0], ["Pb", "3b", 0, 0, 0.5], ["Br", "6c", 0, 0, 0.214], ["Cl", "6c", 0, 0, 0.3741]], "relaxed_in": "r²SCAN+rVV10", "starting_structure": "a calculated one from the Open Quantum Materials Database"}, "values": {"r²SCAN_gap_without_the_coupling_eV": 3.0, "r²SCAN_gap_with_the_coupling_eV": 2.45, "valence_top_at": "near k = (0.31, 0.32, 1.4)", "conduction_bottom_at": "Γ", "valence_spin_splitting_meV": 0, "valence_spin_splitting_coefficient_α_eV_Å": 0, "conduction_spin_splitting_meV": 0, "conduction_spin_splitting_coefficient_α_eV_Å": 0}, "ground_state": {"method": "r²SCAN+rVV10", "program": "dft", "energy_above_hull_meV_per_atom": 86, "magnetic_order": "none"}, "notes_on_the_results": {"notes": ["Without the coupling, neither edge is a threefold level that lies clear of the other bands, so no split-off energy is given.", "The remaining notes are on the crystal's structure and ground state.", "The crystal lies 86 meV per atom above another structure of this formula, one from the Materials Project in space group Pnma."]}, "run_times": {"this_property": ["r²SCAN single point, 2 runs (6 atoms): 5 s (64 k-points) and 8 s (242 k-points) on 4 vCPUs (Intel Xeon).", "r²SCAN single point with band energies, 2 runs (6 atoms, 64 k-points): 5 s (bands at 11 k-points) and 7 s (bands at 49 k-points) on 4 vCPUs (Intel Xeon).", "r²SCAN+SOC single point with band energies (6 atoms, 64 k-points, with a search for the band edges over many further k-points): 26 s on 16 vCPUs (Intel Xeon).", "Together these used 8.6 vCPU-minutes."]}}